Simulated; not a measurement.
{"formula": "Fe2CoAlC", "space_group": "P4/mmm", "property": "electric field gradients and quadrupole couplings", "method": {"name": "r²SCAN", "program": "dft", "known_error": "In our tests on 74 crystals, none a known magnet or with a U, 83 quadrupole couplings lay typically 10% from the measured ones, but small ones can be far off, and in four salts with nearly degenerate d orbitals Fe's Mössbauer splittings were mostly 1.6 to 3 times too large."}, "notes": ["The gradients are for atoms at rest. Vzz is the tensor's principal value of largest size. A coupling is the size of eQVzz/h, for the isotope's tabulated quadrupole moment Q (Stone, IAEA, INDC(NDS)-0833, 2021).", "The gradients are those of the magnetic state, whose order, uneven filling of the orbitals or slight distortion can give a site a gradient or an asymmetry that the structure's symmetry forbids. Where it makes a site's atoms differ, the largest is given. An NQR line leaves out the hyperfine field of that order, which would split it.", "The remaining notes are on the crystal's structure and ground state.", "r²SCAN puts the magnetic metals Cr, Fe and Co too low in energy beside many of their compounds, so one that has been made can seem unstable, most of all where that element is among its competing phases.", "r²SCAN can give a metal moments that are too large, or that the real one lacks, and can choose the wrong order."], "caution": "Some of these results are doubtful; see the notes after them.", "structure": {"cell": {"a": 3.789, "c": 3.77}, "sites": [["Fe", "2e", 0, 0.5, 0.5], ["Co", "1a", 0, 0, 0], ["Al", "1c", 0.5, 0.5, 0], ["C", "1b", 0, 0, 0.5]], "relaxed_in": "r²SCAN", "starting_structure": "a calculated one from the Alexandria database"}, "values": {"sites": {"Fe": {"Vzz_1e21_V_per_m2": -7.65, "asymmetry": 0.1}, "Co": {"Vzz_1e21_V_per_m2": 1.42, "asymmetry": 0.45, "isotope": "59Co", "quadrupole_coupling_size_MHz": 14.4, "highest_NQR_line_MHz": 3.03}, "Al": {"Vzz_1e21_V_per_m2": 0.48, "asymmetry": 0.67, "Vzz_axis": "towards a neighbouring Co", "isotope": "27Al", "quadrupole_coupling_size_MHz": 1.72, "highest_NQR_line_MHz": 0.48}, "C": {"Vzz_1e21_V_per_m2": 0.33, "asymmetry": 0.73}}}, "ground_state": {"method": "r²SCAN", "program": "dft", "energy_above_hull_meV_per_atom": 200, "magnetic_order": "antiferromagnetic"}, "notes_on_the_results": {"notes": ["By Löwdin's projections, Al's p orbital along the axis of Vzz holds 0.85 electrons, and the two across it 0.85 each on average. These counts move charge from anions to cations, so they compare only between sites with like neighbours, and to about 0.03 electron. In our tests an imbalance of under 0.2 electron followed the gradient poorly.", "At Fe, Co and C, a coarser mesh of k-points may change the gradient by up to a quarter, or by 0.04 × 10²¹ V/m² where it is small.", "The remaining notes are on the crystal's structure and ground state.", "In its magnetic order, a distortion strains the crystal by up to 2.5%, which is averaged out in the structure that is given."]}, "run_times": {"this_property": ["r²SCAN single point with electric field gradients, 2 runs (10 atoms, spin-polarised): 70 s (12×12×12 k-mesh) and 3.2 min (3,840 k-points) on 16 vCPUs (AMD EPYC).", "r²SCAN single point (10 atoms, 800 k-points, spin-polarised): 66 s on 16 vCPUs (AMD EPYC).", "Together these used 88 vCPU-minutes."]}}